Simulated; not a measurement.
{"what": "Modifying a surface, as before an etch: added Br, on bare Au(100)", "coverage": "24 Br atoms in the cell, which is 17.8 per nm², or 3/2 for each (1×1) cell of the unreconstructed face", "series": "The coverage changes, through 1, 4, 8, 12, 16 and 24 in the cell.", "method": "Plane-wave PAW DFT in our DFT code, with a smooth cutoff centred on 570 eV, a Γ-centred 3×3 mesh, a dipole correction, and Gaussian smearing of 0.2 eV, extrapolated to zero. Slabs and gases were relaxed in r²SCAN+rVV10. RPBE and rev-vdW-DF2 are single points on the r²SCAN+rVV10 structures and lattice, and of those only rev-vdW-DF2 has dispersion. The cell keeps the untreated lattice, so a modified layer can be strained. Energies have no zero-point, thermal or spin–orbit terms, and none is a barrier. Each slab's energy had a search for lower electronic states, spin-polarised ones included. Each gas is the lowest of a few shapes, in each functional's own lowest spin, which needn't be the measured ground state.", "starting_surface": "Au₈₀, over 134.5 Å². The slab was cut from the bulk crystal, with 5 atomic layers. The lowest 2 are held at the bulk's places. It lacks any reconstruction that needs a larger cell or another number of atoms, which the real clean face can have.", "search": "Basin hopping with short anneals, on the learned potentials PET-MAD-XS and PET-MAD-S (1.6), which have no spin, tried 20,809 structures, with the added atoms on the surface, in its bonds and beneath it. From the lowest, 400 more were tried on another learned potential. The lowest structures on like materials and with other added elements were also tried here, first on a learned potential. The surface's own atoms could move, but none was added or lost. A structure didn't count if a molecule had come off, if two like added atoms had bonded, if one lay among the held atoms, or if it stood over 6 Å above the starting top. As that limit had refused lower structures here, a last search of 5,950 more, and then on the other potential, allowed 9 Å. DFT calculated 15 of them and relaxed 14, with PET-MAD-S choosing the optimiser's steps. DFT ranked them without spin, apart from the few that had a search for lower states. The lowest in this cell needn't be the real surface's form, nor one that it can reach.", "known_errors": "This kind's check against measurements passed for structures, and missed for energies and levels. In r²SCAN+rVV10, 25 bond lengths of adatoms on metals, Si and Ge were off by a mean 1.3% (0.03 Å), and the commonest site was right in all 30 layers, though for I on Ni(100) the lowest structure was a rebuilt one, and not the measured overlayer. It overbound H, O, Cl and I on metals by a mean 12% of the bond to the free atom (0.41 eV in 14 cases, against a mark of 8%), and by 28% in the four with a halogen. On those 14, rev-vdW-DF2 erred by 12% and RPBE by 5%. They take the lowest calculated coverage, which can be below the measured one. In r²SCAN+rVV10, eight changes of a work function, ionisation energy or electron affinity were off by a mean 38% (0.51 eV, against a mark of 25%), and 11 of 12 measured signs were right. The largest error was 87% (2.6 eV), for O on diamond, where the search found a rebuilt layer that the real surface needn't have. Against nine measured enthalpies of reactions among main-group gases, the bare electronic energies were off by a mean 2% (0.16 eV) in r²SCAN+rVV10, 8% in RPBE, 5% in rev-vdW-DF2 and 2% in HSE06. Against four of tungsten's fluorides, which also lack spin–orbit coupling, r²SCAN+rVV10 overbound by a mean 7% (0.9 eV). Removal energies haven't been checked against measurements, and aren't etch rates. They can jump by several eV between coverages, with how well the hole heals. Of about 1,600 whose remaining atoms another calculation also reached, a fifth were over 10% lower with the rest in its lowest known form. RPBE's removal energies can be far below the others'. In one test each on Si, TiN and HfO₂, relaxing the slabs in RPBE at its own volume raised them by 1, 5 and 19% (up to 0.65 eV), which closed under a fifth of that difference. A second search, twice as hard and from another seed, ended over 0.05 eV a cell above or below the first in 3 of 78 plain overlayers, and in 33 of 76 rebuilt layers. Those 33 differed by a median 3% of the mean reaction energy (0.04 eV), and four by over 10%. On the same structures and one k-point, VASP differed from our DFT code by a mean 0.7% in both 173 reaction energies (0.01 eV) and 100 removal energies (0.03 eV). Lower structures can still have been missed. A rebuilt layer's shift of levels depends on the structure that its search ended in, which all the methods share. In 76 such layers a second search moved it by a mean 22% (0.24 eV) in r²SCAN+rVV10, and by up to 2 eV, with a change of sign. It moved 78 plain overlayers' shifts by a mean 4%, and seven of those by 0.05 to 0.5 eV.", "lowest_structure_in_r²SCAN+rVV10": "Back bonds broken in the cell: 47. Added atoms that lie beneath a neighbour: 9. Atoms other than H, N, O, S and halogens that lie over 1.2 Å from the starting places that they best match: 7 Au (up to 6.8 Å; 7 lifted by over 1.5 Å, and at most 6.4). New bonds among the surface's own atoms: 1 Au–Au.", "reaction_energies_eV (negative is downhill)": [{"reaction": "1/2 Br₂(g) → Br(surface)", "mean_from_the_starting_surface": {"r²SCAN+rVV10": -0.75, "RPBE": -0.31, "rev-vdW-DF2": -0.63}, "methods_on_its_sign": "they agree", "mean_from_16_to_24_in_the_cell": {"r²SCAN+rVV10": -0.41, "RPBE": -0.16, "rev-vdW-DF2": -0.34}}, {"reaction": "Br(g) → Br(surface)", "mean_from_the_starting_surface": {"r²SCAN+rVV10": -1.92, "RPBE": -1.42, "rev-vdW-DF2": -1.87}, "methods_on_its_sign": "they agree"}, {"reaction": "HBr(g) → Br(surface) + 1/2 H₂(g)", "mean_from_the_starting_surface": {"r²SCAN+rVV10": -0.23, "RPBE": 0.17, "rev-vdW-DF2": -0.19}, "methods_on_its_sign": "they disagree, though the two with dispersion agree"}], "taking_off_an_atom": {"about": "The energy to take one atom of the surface into the gas, alone or with ligands from within 5 Å. PET-MAD-S ranked up to 12 unlike atoms that have enough within that reach, mostly with only their own and the nearest others, and DFT relaxed what the easiest of those left behind. That had no further search, so each value is an upper bound on its reaction's energy in this cell. A lone atom was taken from a modified site. Bonds and moves are net changes, since a like atom can drop into the hole. Only these products were tried.", "from_this_surface": [{"leaves_as": "AuBr₂(g)", "its_unpaired_electrons_in_r²SCAN+rVV10": 1, "energy_eV": {"r²SCAN+rVV10": 1.64, "RPBE": 0.33, "rev-vdW-DF2": 1.29}, "methods_on_the_sign": "they agree", "bonds_cut": {"Au–Br": 2}, "net_bonds_gained_by_the_rest": {"Au–Br": 2, "Au–Au": -1}, "its_ligands": "It had 2 of its 2 ligands already.", "atoms_tried": 6, "largest_move_of_the_rest_Å": 3.06}, {"leaves_as": "AuBr(g)", "its_unpaired_electrons_in_r²SCAN+rVV10": 0, "energy_eV": {"r²SCAN+rVV10": 2.51, "RPBE": 1.17, "rev-vdW-DF2": 2.09}, "methods_on_the_sign": "they agree", "bonds_cut": {"Au–Br": 3}, "net_bonds_gained_by_the_rest": {"Au–Br": 2}, "its_ligands": "It had 1 of its 1 ligand already.", "atoms_tried": 6, "largest_move_of_the_rest_Å": 3.22}, {"leaves_as": "AuBr₃(g)", "its_unpaired_electrons_in_r²SCAN+rVV10": 0, "energy_eV": {"r²SCAN+rVV10": 1.95, "RPBE": 0.9, "rev-vdW-DF2": 1.73}, "methods_on_the_sign": "they agree", "bonds_cut": {"Au–Br": 3}, "net_bonds_gained_by_the_rest": {"Au–Br": 1}, "its_ligands": "It had 3 of its 3 ligands, but by the net change it left 1 of those behind, and took 1 from other atoms.", "atoms_tried": 6, "largest_move_of_the_rest_Å": 2.38}], "from_the_starting_surface": [{"leaves_as": "Au(g)", "its_unpaired_electrons_in_r²SCAN+rVV10": 1, "energy_eV": {"r²SCAN+rVV10": 4.23, "RPBE": 2.85, "rev-vdW-DF2": 3.81}, "methods_on_the_sign": "they agree", "bonds_cut": {"Au–Au": 8}, "atoms_tried": 1, "largest_move_of_the_rest_Å": 0.12}]}, "the_modified_layer": {"about": "All in r²SCAN+rVV10, as means over each group. For the surface's own atoms, two numbers are the values before and after the modification. Bonds are judged by distance. A back bond joins two of the starting surface's atoms, other than H and terminal groups, and counts as broken once it's 25% longer or another atom has gone into it. ICOHP (more negative for a stronger covalent bond, and not a bond energy) and the bond order ICOBI come from our DFT code's own, still provisional projection, and compare only between bonds of the same elements. Bader's charges are left out where their basins are in doubt. Löwdin's depend on the projection, and show only trends.", "added_atoms": [{"atoms": "9 Br, bonded to 2 Au", "height_over_those_Å": 1.61, "Bader_charge_e": -0.23, "Löwdin_charge_e": -0.29, "Br–Au": {"length_Å": 2.58, "range_Å": [2.43, 2.81], "ICOHP_eV": -1.69, "ICOBI": 0.3}}, {"atoms": "5 Br, bonded to 2 Au, with at least one of those over 0.6 Å above it", "height_over_those_Å": -0.44, "Bader_charge_e": -0.18, "Löwdin_charge_e": -0.23, "Br–Au": {"length_Å": 2.509, "range_Å": [2.42, 2.74], "ICOHP_eV": -2.04, "ICOBI": 0.35}}, {"atoms": "4 Br, bonded to 1 Au, with at least one of those over 0.6 Å above it", "height_over_those_Å": -1.31, "Bader_charge_e": -0.23, "Löwdin_charge_e": -0.29, "Br–Au": {"length_Å": 2.422, "range_Å": [2.4, 2.45], "ICOHP_eV": -2.64, "ICOBI": 0.51}}, {"atoms": "4 Br, bonded to 1 Au", "height_over_those_Å": 1.18, "Bader_charge_e": -0.24, "Löwdin_charge_e": -0.29, "Br–Au": {"length_Å": 2.421, "ICOHP_eV": -2.68, "ICOBI": 0.52}}, {"atoms": "2 Br, bonded to 3 Au", "height_over_those_Å": 1.72, "Bader_charge_e": -0.28, "Löwdin_charge_e": -0.38, "Br–Au": {"length_Å": 2.803, "range_Å": [2.62, 2.98], "ICOHP_eV": -0.9, "ICOBI": 0.16}}], "lowest_and_highest_added_atom_over_the_starting_top_Å": [0.16, 8.01], "mean_distance_to_the_nearest_like_added_atom_Å": {"Br": 3.42}, "the_surface's_atoms": [{"atoms": "8 Au, bonded to 1 Br of the added atoms", "rise_Å": -0.05, "Bader_charge_e": [0.01, 0.1], "change_of_Löwdin_charge_e": 0.13, "back_bonds_an_atom": {"before": 10.5, "kept": 8.4, "broken": 2.1}, "kept_back_bonds": {"to": "Au", "length_Å": [2.895, 2.9], "ICOHP_eV": [-0.66, -0.69], "ICOBI": [0.097, 0.107]}}, {"atoms": "6 Au, bonded to 2 Br of the added atoms", "rise_Å": 0.03, "Bader_charge_e": [-0.05, 0.18], "change_of_Löwdin_charge_e": 0.29, "back_bonds_an_atom": {"before": 8.0, "kept": 6.3, "broken": 1.7, "new": {"Au": 0.2}}, "kept_back_bonds": {"to": "Au", "length_Å": [2.889, 2.917], "ICOHP_eV": [-0.68, -0.66], "ICOBI": [0.109, 0.108]}}, {"atoms": "3 lifted Au, bonded to 2 Br of the added atoms", "rise_Å": 4.61, "Bader_charge_e": [-0.05, 0.27], "change_of_Löwdin_charge_e": 0.34, "back_bonds_an_atom": {"before": 8.0, "kept": 1.0, "broken": 7.0, "new": {"Au": 0.3}}, "kept_back_bonds": {"to": "Au", "length_Å": [2.9, 3.128], "ICOHP_eV": [-0.83, -0.44], "ICOBI": [0.142, 0.086]}}, {"atoms": "4 lifted Au, bonded to 4 Br of the added atoms", "rise_Å": 5.58, "Bader_charge_e": [-0.05, 0.54], "change_of_Löwdin_charge_e": 0.76, "back_bonds_an_atom": {"before": 8.0, "kept": 0.5, "broken": 7.5}, "kept_back_bonds": {"to": "Au", "length_Å": [2.896, 3.597], "ICOHP_eV": [-0.84, -0.05], "ICOBI": [0.143, 0.013]}}], "broken_back_bonds_in_the_cell": 47}, "levels_eV": {"work_function_before_and_after": {"r²SCAN+rVV10": [5.12, 6.08], "RPBE": [4.85, 5.78], "rev-vdW-DF2": [5.31, 6.04]}, "its_change": {"r²SCAN+rVV10": 0.96, "RPBE": 0.93, "rev-vdW-DF2": 0.74}}, "other_structures": {"others_that_r²SCAN+rVV10_relaxed_to_within_0.01_to_0.2_eV_a_cell": 1, "some_with_other_sites_or_bonds (which needn't be the next lowest)": [{"r²SCAN+rVV10_energy_above_this_one_eV_a_cell": 0.56, "added_atoms": "12 Br bonded to 1 Au; 10 Br bonded to 2 Au, with at least one of those over 0.6 Å above it; 2 Br bonded to 3 Au, with at least one of those over 0.6 Å above it. Broken bonds of the surface's own: 44."}, {"r²SCAN+rVV10_energy_above_this_one_eV_a_cell": 0.63, "added_atoms": "11 Br bonded to 2 Au, with at least one of those over 0.6 Å above it; 10 Br bonded to 1 Au; 3 Br bonded to 2 Au. Broken bonds of the surface's own: 54. New ones: 1."}, {"r²SCAN+rVV10_energy_above_this_one_eV_a_cell": 1.58, "added_atoms": "12 Br bonded to 1 Au; 12 Br bonded to 2 Au, with at least one of those over 0.6 Å above it. Broken bonds of the surface's own: 52. New ones: 2."}]}, "structure": {"about": "Relaxed in r²SCAN+rVV10, in Cartesian Å, and without its 48 deepest atoms.", "cell": [[11.597, 0.0, 0.0], [0.0, 11.597, 0.0], [0.0, 0.0, 28.0]], "added": ["Br 6.15 1.08 18.19", "Br 1.63 3.98 18.06", "Br 3.07 11.18 17.87", "Br 5.02 4.46 17.44", "Br 9.93 3.37 17.20", "Br 0.88 6.59 15.81", "Br 7.22 8.47 15.37", "Br 4.22 7.05 15.22", "Br 2.65 2.72 14.89", "Br 6.54 0.92 14.68", "Br 3.67 10.58 14.53", "Br 11.02 1.92 14.18", "Br 9.97 9.97 13.99", "Br 8.30 5.32 13.98", "Br 10.92 6.89 12.60", "Br 5.31 3.20 12.15", "Br 8.71 1.74 12.02", "Br 5.19 8.76 11.99", "Br 2.60 5.83 11.81", "Br 1.42 9.84 11.34", "Br 1.79 1.90 11.14", "Br 8.19 9.78 10.65", "Br 7.57 5.82 10.47", "Br 11.10 4.16 10.35"], "others": ["Au 2.93 5.56 16.61", "Au 4.84 0.21 16.35", "Au 0.52 2.96 16.06", "Au 8.12 2.32 15.92", "Au 6.67 4.88 15.71", "Au 9.06 7.72 14.00", "Au 2.99 0.51 12.76", "Au 10.65 10.05 10.70", "Au 4.36 1.44 10.28", "Au 4.38 10.30 10.13", "Au 4.29 4.42 10.10", "Au 10.16 7.25 10.09", "Au 7.12 1.41 10.06", "Au 4.39 7.28 10.04", "Au 10.24 1.25 10.03", "Au 1.43 7.34 10.03", "Au 2.90 0.05 8.23", "Au 5.78 2.96 8.18", "Au 0.06 11.53 8.17", "Au 2.88 2.90 8.16", "Au 11.58 8.73 8.14", "Au 8.69 8.65 8.14", "Au 8.69 2.88 8.14", "Au 8.77 5.74 8.14", "Au 0.06 5.77 8.14", "Au 0.03 2.79 8.14", "Au 5.82 8.71 8.13", "Au 2.92 5.79 8.13", "Au 5.83 5.82 8.13", "Au 5.80 0.02 8.12", "Au 2.90 8.78 8.10", "Au 8.72 11.58 8.09"]}, "run_times": ["r²SCAN+rVV10 relaxation of the starting surface in our DFT code, with other functionals' single points (80 atoms): 1,830 s on 16 vCPUs (AMD EPYC).", "r²SCAN+rVV10 relaxations of a gas in our DFT code, with other functionals' single points, 8 runs (1 to 4 atoms): 29 to 1,422 s each on 8 vCPUs (AMD EPYC).", "relaxations with the treatment undone, on the learned potential PET-MAD-S (1.6): 56 s on 32 vCPUs (AMD EPYC 9755).", "r²SCAN+rVV10 relaxations of the surfaces that products leave behind, in our DFT code, with other functionals' single points, 2 runs (79 to 100 atoms): 999 to 12,990 s each on 32 vCPUs (AMD EPYC, AMD EPYC 9755).", "basin hopping on the learned potentials PET-MAD-XS and PET-MAD-S (1.6), 3 runs (104 atoms): 2,400 to 4,401 s each on 16 vCPUs (AMD EPYC, Intel Xeon).", "random changes to structures, with no calculation, 3 runs: 4 to 8 s each on 4 vCPUs (AMD EPYC).", "relaxations with a learned potential, and not DFT, 8 runs (104 atoms): 1 to 31 s each on one shared H100.", "r²SCAN+rVV10 relaxations of a coverage's candidates in our DFT code, with other functionals' single points, 3 runs (104 atoms): 2,840 to 7,081 s each on 32 vCPUs (AMD EPYC, AMD EPYC 9755).", "a look for atoms to remove, on the learned potential PET-MAD-S (1.6): 130 s on 32 vCPUs (AMD EPYC 9755)."]}